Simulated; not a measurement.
{"material": "amorphous SiO₂/largely crystalline HfO₂ with an oxide layer of 50% Lu and 50% Nd", "family": "dipole layers between amorphous silica and largely crystalline hafnia", "design": {"dopant": "Lu", "codopant": "Nd", "share": 50}, "added_cations_1e14_per_cm2": {"Lu": 3.63, "Nd": 3.63}, "method": "Learned potentials made this structure. NEP89 quenched the two films, and PET-MAD relaxed them, and then, with every mass set to 25 u, melted the middle of the stack at 5000 K, held it at 3200 K for 4.5 ps, cooled it to 1400 K in 9 ps and then to 100 K, and relaxed it. r²SCAN in our DFT code at 500 eV (PAW, Γ point, dipole correction) then relaxed it for up to 12 steps, towards 0.12 eV/Å. Atoms tagged 0 stayed where the potentials put them, and those tagged 2 moved as one body. The undoped stacks' and crystalline oxides' values were calculated beforehand in our DFT code, with the same PAW files. A threshold shift is the vacuum step of a blank, which is the same stack with a layer of HfO₂, less this stack's. The learned potential is poor for open 4f shells, so it melted La in place of Nd, and only the DFT relaxation tells the two apart. There Nd is trivalent, with its 4f electrons held in the core, so their levels are left out of the gap.", "check_against_measurements": "This method missed its check: for six elements, differences between mean shifts were 0.32 V off, where 0.25 was allowed and predicting no change gives 0.44. That supports a large change's direction, and not its size. The other quantities are unchecked. No measured shift was compared for Lu. No measured shift was compared for Nd.", "limits": "There is no silicon channel, gate metal or fixed charge, and the layer was put at the interface by hand. The potentials have no explicit long-range electrostatics. PET-MAD's energies favour large dipoles more than r²SCAN's do, so it probably exaggerates differences between layers. The slab's free faces can set its gap. The melt's height is fixed by an assumed volume for each oxide, which the added thickness mostly repeats.", "note": "This is one small glass. Its step scatters from glass to glass by 0.6 to 1.2 V, depending on the layer, so only the mean of many is a prediction. A state's shares are as our DFT code divides it among the atoms, and another division would give other shares.", "caution": "Some of these results are doubtful; see the notes after them.", "zero_of_the_shifts": "The blank only adds HfO₂ to HfO₂, which should shift nothing, yet its vacuum step lies 0.26 ± 0.05 V from that of the stack with no layer, for an unknown cause. So the zero of these shifts is unsure by about that much, and those from the blank were mostly more negative than the measured ones.", "threshold_shift_of_all_cells_V": {"mean": -0.295, "standard_error": 0.064, "cells": 128, "mean_from_the_stack_with_no_layer": -0.03}, "r2SCAN": {"vacuum_step_hafnia_less_silica_eV": -2.069, "slab_gap_eV": 3.94, "highest_filled_state_shares": {"Si": 0.01, "O": 0.87, "Hf": 0.01, "Nd": 0.01, "Lu": 0.1}, "lowest_empty_state_shares": {"Si": 0.0, "O": 0.39, "Hf": 0.61, "Nd": 0.0, "Lu": 0.0}, "threshold_shift_V": 0.136, "largest_force_left_eV_per_angstrom": 0.082, "dopants": {"Lu": {"effective_coordination_number": 5.17, "oxygen_bond_angstrom": 2.205, "share_of_its_oxygens_on_Si": 0.53, "share_of_its_oxygens_on_Hf": 0.41}, "Nd": {"effective_coordination_number": 5.04, "oxygen_bond_angstrom": 2.378, "share_of_its_oxygens_on_Si": 0.28, "share_of_its_oxygens_on_Hf": 0.61}}, "Si_O_Si_bridges": 42, "oxygens_on_one_Si": 12, "O_O_bonds": 0}, "structure_from_the_learned_potentials": {"cell_angstrom": [10.5, 10.5, 29.0], "elements": "Si O O O O Si Si O O O Si O Si O O Si Si O Si Si O O O O O O O Si O O Si O O O O O O O Si O Si Si O O Si O Si O O O O Si O O O O Si O O O Si O O Si O O Si O O Si Si Si O Hf Hf O O O O O O O O Hf O Hf O O O O O Hf O Hf O Hf O O O O O Hf Hf O O Hf Hf O O O O O Hf Hf O O O O Hf Hf O O O O Hf Hf O O O O Hf Hf O O Hf Hf O Hf Hf O O O Hf O O O Nd Nd O O Nd O O O Nd O O O O O Lu Lu Lu Lu", "tags": "00000101101101110010101010110010110000110110010101101101111000011010010022122212111111222121212112212111221211122211112212211211122222211221221111111111111111111111", "positions_angstrom": [[2.89, 8.423, 5.675], [7.888, 6.806, 6.024], [8.286, 2.009, 7.002], [9.665, 8.575, 5.527], [4.387, 8.602, 5.1], [6.346, 2.097, 12.193], [6.776, 9.222, 8.557], [4.087, 3.148, 9.78], [0.834, 4.255, 12.746], [8.072, 8.752, 7.693], [0.078, 0.036, 12.218], [10.411, 5.601, 10.53], [1.938, 3.24, 6.742], [6.998, 10.311, 9.721], [7.558, 8.445, 11.599], [9.113, 5.07, 9.739], [1.843, 8.073, 8.216], [3.144, 2.26, 6.263], [0.085, 6.305, 15.458], [1.388, 6.0, 6.217], [6.304, 2.372, 10.57], [4.971, 0.527, 5.51], [2.914, 8.757, 12.139], [1.742, 9.541, 5.318], [5.605, 6.604, 11.575], [8.966, 5.626, 8.212], [3.316, 6.602, 18.631], [1.27, 3.657, 14.225], [0.643, 9.047, 7.675], [0.4, 2.81, 6.438], [10.35, 2.067, 9.963], [2.182, 4.626, 5.98], [1.538, 6.748, 12.086], [4.801, 2.049, 12.8], [7.006, 9.18, 5.265], [5.868, 2.868, 5.954], [1.496, 6.551, 7.749], [10.315, 5.756, 5.92], [1.671, 8.185, 11.35], [6.424, 7.828, 9.358], [8.16, 8.385, 6.099], [6.725, 9.892, 11.304], [7.146, 0.657, 12.251], [10.125, 0.452, 6.048], [8.85, 5.644, 6.588], [1.419, 2.362, 10.409], [0.329, 9.528, 6.138], [2.065, 8.094, 9.778], [4.987, 1.571, 8.014], [9.378, 3.418, 9.812], [8.822, 8.84, 15.85], [9.874, 1.693, 7.019], [9.866, 1.058, 11.131], [5.196, 9.594, 11.636], [2.157, 7.042, 5.24], [7.879, 5.816, 10.519], [6.848, 7.077, 10.732], [0.175, 2.532, 14.645], [9.55, 10.14, 13.418], [5.635, 9.435, 7.43], [4.702, 1.822, 6.421], [6.578, 3.609, 8.316], [3.113, 8.473, 7.292], [1.125, 5.303, 11.553], [0.344, 9.101, 11.444], [1.97, 3.516, 8.327], [2.508, 3.433, 9.819], [10.328, 1.296, 8.504], [8.047, 4.34, 6.124], [5.514, 2.658, 9.176], [7.188, 3.207, 6.846], [5.518, 9.542, 5.817], [3.439, 2.292, 22.072], [10.438, 0.821, 23.465], [4.899, 3.556, 14.418], [6.934, 2.291, 22.077], [5.184, 4.779, 23.842], [5.189, 7.22, 23.893], [0.858, 4.858, 15.292], [5.19, 10.028, 23.838], [1.446, 0.586, 12.84], [7.003, 3.798, 18.125], [8.962, 0.763, 19.457], [3.203, 10.316, 19.798], [1.708, 8.821, 20.23], [10.311, 4.832, 19.748], [10.435, 4.819, 21.885], [10.433, 7.542, 22.08], [10.444, 10.07, 21.881], [1.447, 0.846, 19.532], [1.691, 10.025, 23.836], [7.102, 10.115, 19.741], [3.436, 4.82, 21.887], [3.571, 4.97, 19.765], [10.436, 2.294, 22.079], [6.968, 5.127, 19.677], [3.923, 1.249, 18.59], [3.437, 7.54, 22.082], [8.684, 4.779, 23.841], [8.667, 6.106, 19.468], [6.941, 7.538, 22.074], [1.697, 7.733, 18.045], [5.11, 7.716, 18.526], [3.327, 9.118, 18.216], [1.691, 1.967, 23.889], [3.439, 0.821, 23.464], [5.244, 2.703, 18.047], [8.683, 7.223, 23.9], [1.9, 0.594, 16.45], [10.224, 3.463, 18.259], [1.756, 3.941, 20.167], [3.443, 10.065, 21.882], [6.937, 6.072, 23.469], [8.685, 3.409, 22.367], [8.562, 3.613, 20.26], [0.743, 6.301, 18.915], [6.421, 4.429, 15.538], [8.706, 1.9, 16.527], [6.936, 0.823, 23.468], [8.686, 8.659, 22.365], [5.179, 3.652, 20.13], [1.684, 4.775, 23.841], [8.691, 10.032, 23.833], [8.69, 8.878, 20.266], [8.462, 2.402, 18.443], [1.686, 8.656, 22.365], [6.555, 6.405, 17.724], [3.646, 3.956, 18.015], [1.137, 7.32, 16.184], [5.184, 1.972, 23.895], [5.186, 3.411, 22.367], [5.19, 8.657, 22.366], [1.68, 7.217, 23.895], [6.937, 10.068, 21.884], [10.432, 6.071, 23.47], [5.808, 6.379, 15.681], [5.154, 9.218, 20.161], [1.687, 3.409, 22.365], [3.434, 6.07, 23.472], [5.33, 6.27, 20.029], [8.685, 1.972, 23.894], [6.938, 4.816, 21.886], [10.46, 9.966, 19.794], [6.85, 8.933, 18.207], [10.484, 8.95, 18.091], [4.236, 9.652, 14.21], [8.601, 3.759, 15.123], [10.258, 0.204, 15.606], [6.567, 7.51, 14.287], [4.694, 7.816, 16.521], [4.094, 10.314, 16.251], [9.261, 5.946, 16.387], [2.381, 4.772, 10.682], [4.933, 2.266, 16.069], [1.817, 2.473, 17.764], [2.826, 3.273, 14.4], [6.604, 1.306, 18.753], [9.96, 6.748, 14.04], [6.906, 3.172, 13.274], [4.484, 5.61, 14.344], [4.646, 7.736, 13.012], [8.612, 7.62, 17.692], [8.547, 8.248, 13.855], [3.516, 0.247, 12.636]]}, "structure_after_r2SCAN": {"cell_angstrom": [10.5, 10.5, 29.0], "elements": "Si O O O O Si Si O O O Si O Si O O Si Si O Si Si O O O O O O O Si O O Si O O O O O O O Si O Si Si O O Si O Si O O O O Si O O O O Si O O O Si O O Si O O Si O O Si Si Si O Hf Hf O O O O O O O O Hf O Hf O O O O O Hf O Hf O Hf O O O O O Hf Hf O O Hf Hf O O O O O Hf Hf O O O O Hf Hf O O O O Hf Hf O O O O Hf Hf O O Hf Hf O Hf Hf O O O Hf O O O Nd Nd O O Nd O O O Nd O O O O O Lu Lu Lu Lu", "tags": "00000101101101110010101010110010110000110110010101101101111000011010010022122212111111222121212112212111221211122211112212211211122222211221221111111111111111111111", "positions_angstrom": [[2.89, 8.423, 5.675], [7.888, 6.806, 6.024], [8.286, 2.009, 7.002], [9.665, 8.575, 5.527], [4.387, 8.602, 5.1], [6.358, 2.168, 12.17], [6.776, 9.222, 8.557], [4.086, 3.156, 9.784], [0.724, 4.35, 12.651], [8.072, 8.752, 7.693], [0.055, 0.12, 12.182], [10.415, 5.72, 10.46], [1.938, 3.24, 6.742], [7.009, 10.344, 9.687], [7.51, 8.509, 11.576], [9.109, 5.12, 9.74], [1.843, 8.073, 8.216], [3.144, 2.26, 6.263], [-0.073, 6.441, 15.331], [1.388, 6.0, 6.217], [6.315, 2.383, 10.545], [4.971, 0.527, 5.51], [2.846, 8.885, 12.095], [1.742, 9.541, 5.318], [5.574, 6.666, 11.582], [8.966, 5.626, 8.212], [3.123, 6.899, 18.49], [1.131, 3.772, 14.13], [0.643, 9.047, 7.675], [0.4, 2.81, 6.438], [10.346, 2.108, 9.945], [2.182, 4.626, 5.98], [1.538, 6.819, 12.068], [4.797, 2.209, 12.743], [7.006, 9.18, 5.265], [5.868, 2.868, 5.954], [1.496, 6.551, 7.749], [10.315, 5.756, 5.92], [1.618, 8.261, 11.331], [6.413, 7.834, 9.349], [8.16, 8.385, 6.099], [6.683, 9.952, 11.256], [7.077, 0.685, 12.258], [10.125, 0.452, 6.048], [8.85, 5.644, 6.588], [1.422, 2.378, 10.405], [0.329, 9.528, 6.138], [2.042, 8.117, 9.777], [4.987, 1.571, 8.014], [9.405, 3.476, 9.82], [8.677, 9.054, 15.742], [9.874, 1.693, 7.019], [9.817, 1.124, 11.108], [5.14, 9.667, 11.512], [2.157, 7.042, 5.24], [7.868, 5.852, 10.534], [6.826, 7.11, 10.736], [0.025, 2.653, 14.512], [9.531, 10.266, 13.391], [5.635, 9.435, 7.43], [4.702, 1.822, 6.421], [6.578, 3.609, 8.316], [3.113, 8.473, 7.292], [1.107, 5.393, 11.489], [0.288, 9.169, 11.42], [1.97, 3.516, 8.327], [2.506, 3.454, 9.816], [10.328, 1.296, 8.504], [8.047, 4.34, 6.124], [5.51, 2.667, 9.163], [7.188, 3.207, 6.846], [5.518, 9.542, 5.817], [3.283, 2.626, 21.869], [10.283, 1.156, 23.262], [4.776, 3.72, 14.3], [6.779, 2.625, 21.874], [5.028, 5.113, 23.639], [5.034, 7.554, 23.69], [0.657, 4.962, 15.2], [5.035, 10.362, 23.635], [1.424, 0.694, 12.766], [6.854, 4.061, 17.947], [8.8, 1.047, 19.273], [3.048, 10.6, 19.597], [1.552, 9.129, 20.033], [10.153, 5.125, 19.54], [10.28, 5.154, 21.682], [10.277, 7.877, 21.877], [10.288, 10.405, 21.678], [1.296, 1.154, 19.347], [1.536, 10.36, 23.633], [6.951, 10.395, 19.539], [3.28, 5.154, 21.684], [3.425, 5.254, 19.566], [10.281, 2.628, 21.876], [6.802, 5.419, 19.477], [3.76, 1.548, 18.419], [3.281, 7.875, 21.879], [8.529, 5.113, 23.638], [8.504, 6.39, 19.329], [6.785, 7.873, 21.871], [1.541, 8.012, 17.825], [4.95, 7.994, 18.343], [3.181, 9.408, 18.008], [1.535, 2.301, 23.686], [3.284, 1.155, 23.26], [5.105, 2.967, 17.862], [8.527, 7.558, 23.697], [1.719, 0.883, 16.311], [10.106, 3.713, 18.086], [1.605, 4.26, 19.964], [3.287, 10.4, 21.679], [6.781, 6.407, 23.266], [8.529, 3.743, 22.164], [8.416, 3.909, 20.064], [0.503, 6.652, 18.706], [6.284, 4.581, 15.409], [8.558, 2.142, 16.369], [6.78, 1.158, 23.265], [8.531, 8.993, 22.162], [5.032, 3.945, 19.941], [1.529, 5.11, 23.638], [8.535, 10.366, 23.63], [8.555, 9.169, 20.056], [8.318, 2.687, 18.27], [1.53, 8.991, 22.162], [6.414, 6.644, 17.604], [3.507, 4.238, 17.808], [1.0, 7.478, 15.994], [5.029, 2.306, 23.692], [5.03, 3.745, 22.164], [5.034, 8.991, 22.163], [1.525, 7.552, 23.692], [6.782, 10.403, 21.681], [10.276, 6.406, 23.267], [5.672, 6.542, 15.586], [4.991, 9.515, 19.969], [1.532, 3.743, 22.162], [3.278, 6.405, 23.269], [5.156, 6.56, 19.85], [8.529, 2.306, 23.691], [6.782, 5.151, 21.683], [10.314, 10.269, 19.584], [6.696, 9.192, 18.029], [10.376, 9.299, 17.849], [4.186, 9.873, 14.096], [8.504, 3.958, 14.952], [10.07, 0.46, 15.533], [6.471, 7.65, 14.22], [4.526, 8.013, 16.356], [3.868, 10.621, 16.097], [9.103, 6.136, 16.271], [2.37, 4.809, 10.66], [4.78, 2.41, 15.921], [1.692, 2.75, 17.639], [2.7, 3.452, 14.324], [6.452, 1.584, 18.58], [9.8, 6.836, 13.901], [6.981, 3.254, 13.193], [4.356, 5.787, 14.238], [4.561, 7.865, 12.963], [8.491, 7.89, 17.554], [8.442, 8.407, 13.78], [3.487, 0.389, 12.474]]}, "notes_on_the_results": {"known_limit": "Where our DFT code holds a lanthanide's 4f shell in the core, it uses pslibrary's PAW files with an added f projector. That projector was set by agreement with VASP, so a repeat in VASP isn't wholly independent. "}, "run_times": ["melt and quench of 2 cells with the learned potential PET-MAD, 64 runs (164 atoms): 2,451 to 6,297 s each on 4 vCPUs (AMD EPYC, Intel Xeon).", "r²SCAN relaxation in our DFT code, 128 runs (164 atoms): 128 to 1,250 s each on 16 vCPUs (AMD EPYC, Intel Xeon).", "HSE06 single point in our DFT code, 4 runs (164 atoms): 422 to 1,020 s each on 16 vCPUs (AMD EPYC, Intel Xeon)."]}